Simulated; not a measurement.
{"formula": "Sr2Ir5Si4", "space_group": "Fmmm", "property": "Mössbauer parameters", "of": {"nucleus": "193Ir"}, "method": {"name": "r²SCAN", "program": "dft", "known_error": "These runs use's own PAW data, which differ from the ground state's."}, "notes": ["Spin–orbit coupling is left out, which can move the gradients at and beside Ir. In our tests it moved some heavy elements' by next to nothing, and Bi's in Bi₂Se₃ by over half.", "Where the asymmetry is near 1, the signs and Vzz's axis say little."], "caution": "Some of these results are doubtful; see the notes after them.", "values": {"sites": {"Ir1": {"isomer_shift_mm_per_s": -0.12, "quadrupole_splitting_mm_per_s": 0.87, "Vzz_1e21_V_per_m2": 5.11, "asymmetry": 0.82, "Vzz_axis": "along b"}, "Ir2": {"isomer_shift_mm_per_s": -0.23, "quadrupole_splitting_mm_per_s": 2.83, "Vzz_1e21_V_per_m2": 16.5, "asymmetry": 0.85, "Vzz_axis": "along c"}, "Ir3": {"isomer_shift_mm_per_s": 0.43, "quadrupole_splitting_mm_per_s": -2.97, "Vzz_1e21_V_per_m2": -17.0, "asymmetry": 0.93, "Vzz_axis": "along a"}}, "mean_isomer_shift_mm_per_s": 0.06}, "structure": {"cell": {"a": 5.703, "b": 10.063, "c": 13.8}, "sites": [["Sr", "8i", 0, 0, 0.3716], ["Ir", "4a", 0, 0, 0], ["Ir", "8e", 0.25, 0.25, 0], ["Ir", "8f", 0.25, 0.25, 0.25], ["Si", "16m", 0, 0.1634, 0.1275]], "relaxed_in": "r²SCAN", "starting_structure": "a calculated one from the Alexandria database"}, "ground_state": {"method": "r²SCAN", "program": "dft", "energy_above_hull_meV_per_atom": 49, "magnetic_order": "none"}, "notes_on_the_results": {"notes": ["The parameters are for atoms at rest. Velocities are for the γ ray of 73 keV. The splitting has the sign of eQVzz, for the ground level's tabulated quadrupole moment Q of +751 mb (Stone, IAEA, INDC(NDS)-0833, 2021). A site's number counts its element's sites in the structure's order.", "At Ir1, a coarser mesh of k-points changes the quadrupole splitting by 0.05 mm/s.", "By Löwdin's projections in the DFT code, Ir1's d orbitals hold 8.09 electrons, and dxy + dx²−y² − (dxz + dyz)/2 − dz² is +0.21, with z along the axis of Vzz; Ir2's d orbitals hold 8.14 electrons, and dxy + dx²−y² − (dxz + dyz)/2 − dz² is −0.04, with z along the axis of Vzz; Ir3's d orbitals hold 8.17 electrons, and dxy + dx²−y² − (dxz + dyz)/2 − dz² is +0.23, with z along the axis of Vzz. These counts move charge from anions to cations, so they compare only between sites with like neighbours, and to about 0.03 electron. A positive imbalance makes Vzz more positive, but uneven p orbitals, which aren't counted, often outweigh it.", "The isomer shift is against Ir metal, from the density at the nucleus by a straight line that is fitted to the measured shifts of 7 sites. So few sites make the known error itself unsure, and five of them are complex ions, which we calculated in salts of our own choice."]}, "run_times": {"this_property": ["r²SCAN single point with electric field gradients (11 atoms, 1,152 k-points): 1.9 min on 4 vCPUs (Intel Xeon).", "r²SCAN single point with electric field gradients on a coarser k-mesh as a check (11 atoms, 480 k-points): 48 s on 4 vCPUs (Intel Xeon).", "r²SCAN single point (11 atoms, 480 k-points): 35 s on 4 vCPUs (AMD EPYC).", "Together these used 13 vCPU-minutes."]}}